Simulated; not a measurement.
{"formula": "YTi2Pd8", "space_group": "C2/m", "property": "Bader charges", "method": {"name": "r²SCAN, with Bader's analysis of the density", "program": "our DFT code", "known_error": "In our tests on over 100 crystals, our DFT code's and VASP's mean charges of an element differed by 0.01 e in the median, and by about 0.3 e at most, in perchlorates, where our DFT code's match a calculation with all the electrons."}, "notes": ["Sites are numbered by element in the order of the structure's list, and are given only where an element's atoms differ by 0.05 e or more.", "A Bader charge is not an oxidation state: in a salt it's usually smaller, and in an alloy it also counts how the atoms share the space.", "Our own script averages the atoms' charges, and gives any maximum of the density on a bond between two like atoms of a non-metal or metalloid to those atoms.", "Electrons between the atoms, as in an electride, count as an atom's unless the density has a maximum there."], "values": {"mean_charges_e": {"Y": 1.73, "Ti": 1.56, "Pd": -0.61}, "charges_of_unlike_sites_e": {"Pd1": -0.63, "Pd2": -0.57, "Pd3": -0.73, "Pd4": -0.49}, "mean_basin_volumes_Å3": {"Y": 13.4, "Ti": 9.5, "Pd": 17.9}}, "structure": {"cell": {"a": 14.25, "b": 3.982, "c": 6.529, "beta": 108.4}, "sites": [["Y", "2a", 0, 0, 0], ["Ti", "4i", 0.2794, 0, 0.3335], ["Pd", "4i", 0.1062, 0, 0.4675], ["Pd", "4i", 0.1833, 0, 0.9166], ["Pd", "4i", 0.3484, 0, 0.7847], ["Pd", "4i", 0.4554, 0, 0.2843]], "relaxed_in": "r²SCAN", "starting_structure": "a calculated one from the Alexandria database"}, "ground_state": {"method": "r²SCAN", "program": "our DFT code", "energy_above_hull_meV_per_atom": 76, "magnetic_order": "none"}, "run_times": {"this_property": ["Our DFT code, r²SCAN single point with Bader charges (11 atoms, 540 k-points): 25 s on 16 vCPUs (Intel Xeon)."]}}